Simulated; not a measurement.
{"formula": "AsSe2", "space_group": "C2/m", "property": "lattice thermal conductivity", "of": {"temperature_K": 300}, "method": {"name": "harmonic phonons by finite displacements in r²SCAN+rVV10", "program": "Our DFT code for the forces and phonopy 4.13 for the interpolation, with our own scripts for the force constants and sums", "known_error": "In our tests of r²SCAN, 11 of 136 crystals with a measured structure had an imaginary mode, and in 7 crystals whose lowest mode was at 20i to 73i cm⁻¹, VASP's lay within 9 cm⁻¹ of it."}, "caution": "Some of these results are doubtful; see the notes after them.", "values": {"conductivity_W_per_m_K": null}, "structure": {"cell": {"a": 14.973, "b": 3.851, "c": 5.711, "beta": 111.29}, "sites": [["As", "4i", 0.1567, 0, 0.0564], ["Se", "4i", 0.2096, 0, 0.7109], ["Se", "4i", 0.4726, 0, 0.1706]], "relaxed_in": "r²SCAN+rVV10", "starting_structure": "a calculated one from the Alexandria database"}, "ground_state": {"method": "r²SCAN+rVV10", "program": "our DFT code", "energy_above_hull_meV_per_atom": 41, "magnetic_order": "none"}, "notes_on_the_results": {"notes": ["No conductivity was calculated, since the Boltzmann equation needs every phonon to be real.", "There are imaginary modes at 6 of the 6 wavevectors that were calculated. The lowest calculated mode is 78i cm⁻¹ at Γ. It has 67% of its kinetic energy on As and 33% on Se, and moves the atoms mostly along b. As moves furthest. So the crystal would distort at 0 K, unless zero-point motion prevents it. Heat can make such a structure stable, which harmonic phonons can't show.", "The remaining notes are on the crystal's structure and ground state.", "Another structure of this formula, one from Alexandria in space group C2, lies 26 meV per atom below the crystal.", "At its size, the gap in r²SCAN+rVV10 is typically 20 to 40% too narrow, by our tests, and can be under half the real one."]}, "run_times": {"this_property": ["Our DFT code, r²SCAN+rVV10 single point (6 atoms, 384 k-points): 29 s on 4 vCPUs (AMD EPYC).", "Our DFT code, r²SCAN+rVV10 single point, 48 runs: from 15 s (6 atoms, 384 k-points) to 40 s (12 atoms, 192 k-points) on 16 vCPUs (AMD EPYC), summing to 21 min.", "Our DFT code, r²SCAN DFPT permittivity and Born charges with their ground state (6 atoms, 196 k-points, 1,176-point k-mesh for the density and further k-points of its own for the field's response): 83 s on 16 vCPUs (AMD EPYC).", "phonopy, phonon spectrum and thermal properties from given force constants (6 atoms): 2 s on 4 vCPUs (Intel Xeon).", "phonopy, phonon density of states from given force constants (6 atoms): 2 s on 4 vCPUs (Intel Xeon).", "Together these used 6.0 vCPU-hours."]}}